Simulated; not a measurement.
{"fragment": "Ir(C2H4)2Cp", "formula": "IrC9H13", "covered_by": "CO*, 9 in the cell, or 5.6 a nm²", "abbreviations": {"Cp": "cyclopentadienyl, C5H5"}, "face": "Ir(111)", "about": "Part of a network of reactions for the thermal atomic layer deposition of Ir on itself. The slab was cut from the crystal at rev-vdW-DF2's lattice (a = 3.859 Å), and is 11.1 Å thick, with its lowest 67% of atoms held. In rev-vdW-DF2's tests of this slab with Cl, CO and an adatom, a finer k-mesh than the energies' moved an energy of adsorption by up to 0.02 eV (1.0%), a wider cell (where the site was the same) by 0.05 eV (2.3%), and more held layers by 0.06 eV (2.9%), where the percentages are of those energies' mean size.", "method": "Plane-wave PAW DFT in our DFT code. rev-vdW-DF2 made the structures and vibrations, from starts that learned potentials proposed, and r²SCAN+rVV10, optB88-vdW and RPBE are single points on those structures. optB88-vdW is close kin to rev-vdW-DF2, so their agreement shows little. RPBE has no dispersion, so it binds large fragments too weakly, to the slab and to each other. A star marks what is adsorbed. Energies are electronic, with no zero-point energy unless they say so. PET-MAD ran with D3 dispersion. The slab is Ir150, with its lowest 100 atoms held, in a cell of 1.61 nm² by 32.5 Å, with a dipole correction. Its k-mesh is 2×2 shifted for structures and 3×3 shifted for energies, which are extrapolated from a Gaussian smearing of 0.2 eV. Each energy had a search for lower electronic states. rev-vdW-DF2's also tested for a magnet, and the other methods have spin only where it found one. In a bond or a structure the slab's atoms are marked (s) and the layer's (l), and z is from the slab's highest atom under the layer alone. Atoms count as bonded within 1.22 times the sum of their covalent radii plus 0.1 Å, and hollows of different stacking aren't told apart. Wavenumbers are with the slab held still, so by the reduced mass the stretch of a bond to one of its atoms is too low, by up to about half where that atom is much the lighter. The layer is held still too, so the stretch of a heavy atom's bond to one of its light atoms can be several times too low. The layer's copies are spectators, and whatever the equation names is added to them. Every structure has that same count, which stay whole on the slab but are arranged anew, and its energy is taken against the layer alone, as its own search arranged it, which needn't be the lowest way. What is added can squeeze the spectators into the rest of a small cell, which can cost more than on a wide face at this coverage. Only a metal atom that is added, bare or in a complex, may bond to spectators, and not if one of its ligands is their like. Any other bond to one counts as another species, and so as another step. Whether such a layer would form, or last at a process's temperature, isn't tested here.", "the_layer_alone_in_rev-vdW-DF2": {"copies_by_their_bonds": {"C to 1 Ir": 9}}, "known_errors": ["Against 9 binding energies of H, O and small molecules on Ru, Rh and Ir, derived from measurements, the mean absolute error was 0.33 eV (29% of the mean size) in rev-vdW-DF2, 0.49 (43%) in r²SCAN+rVV10, 0.33 (29%) in optB88-vdW and 0.29 (25%) in RPBE. In rev-vdW-DF2, all of them were too strong. RPBE's error is mostly that of NH₃ and two alkanes, which it binds too weakly or not at all. In rev-vdW-DF2, 7 differences between them of over 0.2 eV (0.61 on average) were 25% off, and 100% had the right sign. So rev-vdW-DF2 missed our pass mark (0.2 eV and 25%, with differences under 50% off and 85% right in sign). Trends between faces are barely tested. No measured case had a halogen, a precursor or a large ligand, or was on Mo or a compound.", "In all 26 whole reactions that were checked against tabulated enthalpies (of metal halides, carbonyls and RuO₄), all four methods put the way from the gaseous precursor to the film too far uphill, by a mean 1.6 to 1.9 eV a molecule (47% to 57% of the mean size). Their spread doesn't show this error, and how it's shared among the steps is unknown.", "That check is of clean faces. Among spectators only two values were checked, water's binding among O on Ru and CO's barrier to burning among O on Rh (with 0.44 of a layer, against the measured 0.5), and the mean absolute error was 0.18 eV (20% of the mean size) in rev-vdW-DF2, 0.33 (37%) in r²SCAN+rVV10, 0.18 (21%) in optB88-vdW and 0.27 (30%) in RPBE. These are too few for a pass.", "A lower arrangement may exist. A fragment that is no step's reactant has seldom had such a start.", "Of 161 random states and tops on covered faces, a search twice as long from another seed found one lower by over 0.1 eV for 29 (18%), by 1.12 eV at most, and only a higher one for 25. It found one for 1 of the 2 that had none.", "In 14 random cases with no spin in the narrower cells, VASP's r²SCAN+rVV10 gave the saddles' heights over their two ends within 0.008 eV of this program's on average (1.0% of their mean size), and 0.04 eV at worst."], "search": "The learned potential PET-MAD relaxed 56 starts, and then 32 changes to the lowest. The starts brought the free molecule down onto the layer or into a hole in it, or took its poses from the clean face, so a lower form may lie behind a barrier. Another learned potential relaxed the lowest again. DFT relaxed 4 of the proposed structures.", "reaction": "Ir(C2H4)2Cp(g) → Ir(C2H4)2(Cp)*", "its_energy_eV": {"covered": {"rev-vdW-DF2": -0.96, "r²SCAN+rVV10": -1.24, "optB88-vdW": -1.13, "RPBE": 0.78, "range": "2.02 eV, 197% of their mean size (0.28 eV without RPBE)", "signs": "differ, but only by RPBE's"}, "clean": {"rev-vdW-DF2": -1.07, "r²SCAN+rVV10": -1.4, "optB88-vdW": -1.12, "RPBE": 0.33}}, "rise_from_the_clean_face_eV": {"rev-vdW-DF2": 0.11, "r²SCAN+rVV10": 0.16, "optB88-vdW": -0.01, "RPBE": 0.45, "range": "0.46 eV, 252% of their mean size (0.17 eV without RPBE)", "signs": "too near zero to tell"}, "in_rev-vdW-DF2": {"bonded": "C to 1 Ir", "bonded_on_the_clean_face": "C to 1 Ir", "bonds_to_the_slab_Å": {"C18–Ir(s)": [2.27]}, "own_bonds_Å": {"Ir1–C2": 2.13, "Ir1–C5": 2.16, "C2–C5": 1.42, "Ir1–C8": 2.13, "Ir1–C11": 2.13, "C8–C11": 1.43, "Ir1–C14": 2.25, "Ir1–C16": 2.21, "C14–C16": 1.43, "Ir1–C18": 2.43, "C16–C18": 1.48, "Ir1–C20": 2.25, "C18–C20": 1.47, "Ir1–C22": 2.27, "C14–C22": 1.43, "C20–C22": 1.42}, "bader_charge_e": 0.45, "bader_charges_e": {"Ir1": 0.57, "C2": -0.1, "C5": -0.08, "C8": -0.1, "C11": -0.07, "C14": -0.07, "C16": -0.12, "C18": -0.12, "C20": -0.11, "C22": -0.07}, "work_function_eV": {"the_layer_alone": 6.1, "with_it": 4.95}, "wavenumbers_cm-1": "24 30 36 59 70 92 120 146 169 190 199 240 304 320 346 415 434 488 528 548 561 729 742 755 799 806 809 827 833 840 894 903 913 918 961 963 975 984 989 1000 1044 1046 1074 1172 1178 1187 1197 1225 1265 1333 1377 1398 1422 1427 1475 1485 2952 3015 3017 3022 3028 3085 3090 3105 3106 3111 3124 3151 3161", "to_the_nearest_spectators_Å": ["H23–O(l) 2.44", "H15–O(l) 2.59", "H19–C(l) 2.61"], "structure_Å": "Ir1 0.00 0.00 4.54; C2 0.85 1.49 5.80; H3 0.24 1.68 6.69; H4 1.09 2.38 5.21; C5 1.72 0.38 5.78; H6 1.76 -0.32 6.62; H7 2.63 0.41 5.17; C8 -1.82 0.35 5.59; H9 -1.88 1.34 6.04; H10 -2.68 0.08 4.98; C11 -1.07 -0.68 6.24; H12 -1.37 -1.72 6.14; H13 -0.54 -0.46 7.18; C14 1.00 -1.52 3.22; H15 1.74 -2.23 3.59; C16 1.26 -0.21 2.73; H17 2.25 0.25 2.66; C18 0.03 0.36 2.13; H19 -0.18 1.43 2.25; C20 -1.01 -0.57 2.60; H21 -2.08 -0.41 2.49; C22 -0.42 -1.74 3.15; H23 -0.94 -2.64 3.47; Ir(s) 0.20 0.46 -0.12; O(l) -2.86 -4.05 2.97; O(l) 4.22 -1.81 2.96; C(l) 1.93 2.90 1.78"}, "run_times": ["a search for a fragment's layers with the learned potential PET-MAD (212 atoms): 5,103 s on 16 vCPUs (AMD EPYC).", "anneals by molecular dynamics, and relaxations with a learned potential, and not DFT (168 atoms): 141 s on one shared H100.", "relaxations with a learned potential, and not DFT, 2 runs (168 to 191 atoms): 1 to 3 s each on one shared H100.", "rev-vdW-DF2 relaxation of a slab in our DFT code, 8 runs (168 to 191 atoms): 200 to 4,384 s each on 16 vCPUs (AMD EPYC, Intel Xeon).", "a run of our DFT code that needed more memory, 3 runs (168 to 191 atoms): 316 to 475 s each on 16 vCPUs (AMD EPYC, Intel Xeon).", "rev-vdW-DF2 single point on a slab in our DFT code, with a search for lower electronic states, 2 runs (168 atoms): 722 to 909 s each on 32 vCPUs (AMD EPYC, Intel Xeon).", "a search for a fragment's poses with the learned potential PET-MAD (173 atoms): 1,392 s on 16 vCPUs (AMD EPYC).", "a search for a fragment's poses among spectators with the learned potential PET-MAD (191 atoms): 700 s on 16 vCPUs (Intel Xeon).", "r²SCAN+rVV10 single point on a slab in our DFT code, with a search for lower electronic states, 2 runs (168 to 191 atoms): 895 to 2,479 s each on 16 vCPUs (AMD EPYC, Intel Xeon).", "optB88-vdW single point on a slab in our DFT code, with a search for lower electronic states, 2 runs (168 to 191 atoms): 353 to 461 s each on 16 vCPUs (Intel Xeon).", "RPBE single point on a slab in our DFT code, with a search for lower electronic states, 2 runs (168 to 191 atoms): 244 to 259 s each on 16 vCPUs (AMD EPYC).", "rev-vdW-DF2 single point on a slab in our DFT code, with a search for lower electronic states (168 atoms): 229 s on 16 vCPUs (Intel Xeon).", "a run of our DFT code that needed more memory (191 atoms): 802 s on 32 vCPUs (AMD EPYC).", "rev-vdW-DF2 single point on a slab in our DFT code, with a search for lower electronic states (191 atoms): 656 s on 60 vCPUs (AMD EPYC).", "rev-vdW-DF2 force constants of an adsorbate by finite differences in our DFT code, 4 runs (191 atoms): 1,910 to 5,701 s each on 16 vCPUs (AMD EPYC, Intel Xeon)."]}